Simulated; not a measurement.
{"formula": "Rb2ScInO4", "space_group": "P-3m1", "property": "relaxed structure and formation energy", "method": {"name": "r²SCAN", "program": "dft", "known_error": "On oxides and halides in our tests, it missed measured formation enthalpies by 0.07 eV per atom and volumes by 1% on average. Its competing phases and elements may have used any of our builds. Put on one zero, their energies agreed within 0.13 meV per atom in nine of ten, but about one magnetic run in fifty ended in another state."}, "notes": ["A learned potential took the relaxation's first steps, and DFT finished it. No distortion of lower symmetry was looked for, except any that an order of spins or orbitals brings, so the crystal may be unstable against one.", "The hull is built from a list of measured and predicted phases of these elements, in the same method. Most of those were relaxed by a learned potential and then loosely by DFT, which in a few left the potential's cell as it was.", "In our tests the cohesive energies of 22 transition metals missed by 0.4 eV per atom on average, and a compound carries its elements' errors in proportion.", "A label such as O1 counts that element's sites, in the structure's order.", "The formation energy is relative to bcc Rb, hcp Sc (ferromagnetic in r²SCAN, unlike the real metal; the moments lower that metal by about 40 meV per Sc atom), tetragonal In and O₂ molecules.", "Our list of phases has no other structure of this formula, so none was compared.", "The gap in r²SCAN is typically 20 to 30% too narrow, by our tests."], "structure": {"cell": {"a": 3.295, "c": 12.802}, "sites": [["Rb", "2d", "1/3", "2/3", 0.2485], ["Sc", "1a", 0, 0, 0], ["In", "1b", 0, 0, 0.5], ["O", "2d", "1/3", "2/3", 0.5889], ["O", "2d", "1/3", "2/3", 0.9171]], "relaxed_in": "r²SCAN", "before_relaxation": {"source": "a calculated one from the Open Quantum Materials Database", "space_group": "P-3m1", "cell": {"a": 3.314, "c": 12.749}, "sites": [["Rb", "2d", "1/3", "2/3", 0.2499], ["Sc", "1a", 0, 0, 0], ["In", "1b", 0, 0, 0.5], ["O", "2d", "1/3", "2/3", 0.5906], ["O", "2d", "1/3", "2/3", 0.9163]]}}, "values": {"formation_energy_eV_per_atom": -2.332, "energy_above_hull_meV_per_atom": 4, "cohesive_energy_eV_per_atom": 4.74, "band_gap_eV": 3.31, "gap_is_direct": true, "least_direct_gap_eV": 3.31, "density_g_per_cm3": 5.44, "volume_Å3_per_atom": 15.05, "magnetic_order": "none", "dimensions_of_bonding": 3, "is_polar": false, "nearest_neighbours_Å": {"Sc–O": 2.18, "In–O": 2.22, "Rb–O": 2.82}, "neighbours": {"Rb": "6 O (3 at 2.82 and 3 at 2.85 Å) [distorted RbO₆ trigonal prism]", "Sc": "6 O at 2.18 Å [ScO₆ octahedron, angles 82 to 98°]", "In": "6 O at 2.22 Å [InO₆ octahedron, angles 84 to 96°]", "O1": "3 In at 2.22 Å and 3 Rb at 2.82 Å", "O2": "3 Sc at 2.18 Å and 3 Rb at 2.85 Å"}, "shortest_distances_of_other_pairs_Å": {"Rb–Rb": 3.3, "Sc–Sc": 3.3, "In–In": 3.3, "Rb–Sc": 3.71, "Rb–In": 3.74}, "lowest_mixture_of_other_formulas": [{"formula": "RbInO2", "space_group": "R-3m", "share_of_atoms": 0.5, "formation_energy_eV_per_atom": -1.737, "structure_is_by_analogy": true}, {"formula": "RbScO2", "space_group": "P6_3/mmc", "share_of_atoms": 0.5, "formation_energy_eV_per_atom": -2.935, "structure_is_from": "the Materials Project"}], "energy_above_that_mixture_meV_per_atom": 4}, "notes_on_the_results": {"notes": ["Through its 6 O, Sc shares edges with 6 Sc. Through its 6 O, In shares edges with 6 In. That count leaves out Rb.", "No moments survive from a start with parallel spins.", "The band gap is direct, at Γ. The valence bands are as high at A, to within 0.01 eV."]}, "run_times": {"relaxation_and_ground_state": ["The learned potential PET-MAD, first guess at the structure, which DFT may not use (8 atoms): 14 s on 4 vCPUs (Intel Xeon).", "r²SCAN single point, 2 runs (8 atoms): 8 s (363 k-points) and 9 s (98 k-points, spin-polarised) on 4 vCPUs (AMD EPYC).", "r²SCAN relaxation (8 atoms, 98 k-points, 6 steps): 10 s on 4 vCPUs (AMD EPYC).", "r²SCAN single point with band energies, 2 runs (8 atoms, 98 k-points): 8 s (bands at 29 k-points) and 12 s (bands at 96 k-points) on 4 vCPUs (AMD EPYC).", "Together these used 4.1 vCPU-minutes."]}}